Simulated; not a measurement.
{"formula": "RuRhGaSn", "space_group": "F-43m", "property": "Bader charges", "method": {"name": "r²SCAN, with Bader's analysis of the density", "program": "our DFT code", "known_error": "In our tests on over 100 crystals, our DFT code's and VASP's mean charges of an element differed by 0.01 e in the median, and by about 0.3 e at most, in perchlorates, where our DFT code's match a calculation with all the electrons."}, "notes": ["A Bader charge is not an oxidation state: in a salt it's usually smaller, and in an alloy it also counts how the atoms share the space.", "Our own script averages the atoms' charges, and gives any maximum of the density on a bond between two like atoms of a non-metal or metalloid to those atoms.", "Electrons between the atoms, as in an electride, count as an atom's unless the density has a maximum there.", "The values leave out spin–orbit coupling."], "values": {"mean_charges_e": {"Ru": -0.61, "Rh": -0.69, "Ga": 0.55, "Sn": 0.75}, "mean_basin_volumes_Å3": {"Ru": 17.1, "Rh": 16.9, "Ga": 11.9, "Sn": 14.6}}, "structure": {"cell": {"a": 6.23}, "sites": [["Ru", "4a", 0, 0, 0], ["Rh", "4b", 0.5, 0.5, 0.5], ["Ga", "4c", 0.25, 0.25, 0.25], ["Sn", "4d", 0.75, 0.75, 0.75]], "relaxed_in": "r²SCAN", "starting_structure": "a calculated one from the Alexandria database"}, "ground_state": {"method": "r²SCAN", "program": "our DFT code", "energy_above_hull_meV_per_atom": 92, "magnetic_order": "none"}, "run_times": {"this_property": ["Our DFT code, r²SCAN single point with Bader charges (4 atoms, 15×15×15 k-mesh): 8 s on 4 vCPUs (AMD EPYC)."]}}